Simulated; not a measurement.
{"formula": "La5Sn3Br", "space_group": "P6_3/mcm", "property": "optical response and colour of a metal", "method": {"name": "r²SCAN", "program": "dft", "known_error": "In our tests on 21 metals, its reflectance near 633 nm missed the measured one by 4 percentage points in the median, but by 19 to 28 in copper, TiN and AuAl₂, and in an earlier test by 38 in VN."}, "notes": ["The spectrum is that of independent particles, without local fields or spin–orbit coupling. The free electrons' damping isn't calculated, but taken as 0.1 eV. The transitions between bands are smeared by 0.1 eV, and their lifetimes, which would smooth peaks and dips, are left out.", "A reflectance is a flat surface's at normal incidence, and the colour is that of its mirror reflection in daylight. They and ε are means over polarisations. The film is free-standing and has that mean ε, and the sunlight is AM1.5G. The sphere is far smaller than the wavelength, and a value for a range is a mean over photon energy.", "These are the figures of the magnetic order that is given, and can change much with that order. The plasma energy and colour can be far off if the moments are false. r²SCAN misplaces the f levels of La, so the transitions from or to them are unreliable.", "The lowest plasmon is taken as the first energy at which ε₁ rises through zero with an ε₂ under 2, or under 5 if that zero is sharp. The strongest peak of energy loss can lie far higher. Over 8 eV ε₁ often grazes zero, so the plasmon can be many eV wide, and another zero could have counted. Its energy hasn't been tested against measurement.", "The remaining notes are on the crystal's structure and ground state.", "r²SCAN can give a metal moments that are too large, or that the real one lacks, and can choose the wrong order."], "values": {"unscreened_plasma_energy_of_free_electrons_eV": 1.44, "least_unscreened_plasma_energy_over_polarisations_eV": 1.12, "polarisation_of_plasmon_and_onset": "along c", "lowest_plasmon_eV": 9.83, "interband_onset_eV": null, "reflectance_percent": {"450 nm": 42, "550 nm": 46, "633 nm": 43, "650 nm": 43}, "permittivity_at_633_nm": {"ε1": 6.9, "ε2": 14}, "interband_ε2": {"0.5 eV": 21, "0.75 eV": 18, "1 eV": 23, "1.25 eV": 19, "1.5 eV": 17, "2 eV": 14, "3 eV": 10, "5 eV": 8.4}, "colour_CIELAB": {"L*": 73, "a*": -4, "b*": 3, "C*": 5}, "sunlight_absorbed_by_an_opaque_piece_percent": 54, "daylight_through_a_10_nm_film_percent": 29, "width_of_hyperbolic_range_eV": 0.0, "absorption_of_a_small_sphere_in_water_um2_per_um3": {"400 to 700 nm": 17, "700 to 1350 nm": 5.8}, "mean_interband_ε2_from_800_to_2500_nm": 20}, "structure": {"cell": {"a": 9.71, "c": 7.042}, "sites": [["La", "4d", "1/3", "2/3", 0], ["La", "6g", 0.2698, 0, 0.25], ["Sn", "6g", 0.6138, 0, 0.25], ["Br", "2b", 0, 0, 0]], "relaxed_in": "r²SCAN", "starting_structure": "a measured one from the Crystallography Open Database"}, "ground_state": {"method": "r²SCAN", "program": "dft", "energy_above_hull_meV_per_atom": 0, "magnetic_order": "ferromagnetic"}, "notes_on_the_results": {"notes": ["The free electrons' plasma energy is 1.44 eV (1.1 across c and 1.9 along c). The plasmon is given for light polarised along c, where the crystal conducts best. That polarisation's ε₁ first rises through zero at 0.45 eV, but with an ε₂ of 27 that is too damped to count as a plasmon. The lowest zero that is sharp, or has little loss, is the plasmon at 9.83 eV.", "Up to 8 eV, the mean ε₂ of the transitions between bands has local peaks of 23 at 1.0 eV and 11 at 4.2 eV. For light polarised along c, the ε₂ of the transitions between bands is already over 1 at 0.3 eV, the lowest energy that is looked at, so no onset is given. A clear window, in which it stays under 1 just above the plasmon, is looked for only where the plasmon lies under 5 eV.", "At 633 nm, depending on the polarisation, it reflects 44% across c and 41% along c, a contrast of 2 points by the unrounded values.", "The absorption of a small sphere of it in water has no strong, clear peak between 0.5 and 5 eV, but rises to 62 μm² per μm³ by 5 eV. The sphere's plasmon needs ε₁ near −3.5 and a small ε₂.", "From 0.3 eV, the lowest energy that is looked at, to 0.44 eV, ε₁ is negative for one polarisation and positive for another, and that is the widest of several such stretches. But to count as hyperbolic it has to be larger in size than ε₂ in both, and no such range is 0.05 eV wide. Within that stretch it comes nearest at 0.34 eV, where ε is 9.4 + 25i across c and −12 + 37i along c."]}, "run_times": {"this_property": ["r²SCAN single point with independent-particle optics (18 atoms, 175 k-points, 274 empty bands, spin-polarised): 1.7 h on 16 vCPUs (AMD EPYC)."]}}